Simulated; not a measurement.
{"formula": "In(NO3)3", "space_group": "Cc", "property": "point defect", "of": {"defect": "Sn on In's site"}, "method": {"name": "r²SCAN supercell at one k-point, searched from several starting structures in PBEsol, corrected for its size, and set against HSE06's band edges", "program": "VASP 6.6.1, with our DFT code for the band edges and the permittivity, and pydefect 0.10.1 for the correction"}, "notes": ["Charges from +1 to −1 were calculated, in a supercell of 104 atoms whose images lie 11.7 Å apart. There, at one mean-value k-point, away from Γ, VASP relaxed eleven defect structures with PBEsol, and then, with r²SCAN, the best at each charge that the defect held. A relaxation stops, often at its first step in the second functional, once it is predicted to gain under 4 meV more in the first or 8 meV in the second, and that gain is counted. One that runs out of steps may have up to 50 meV left. The size correction (after Kumagai and Oba) uses a static permittivity of 4.3 to 5.6 by axis.", "The remaining notes are on the crystal's structure and ground state.", "The gap in r²SCAN is typically 20 to 30% too narrow, by our tests."], "caution": "Some of these results are doubtful; see the notes after them.", "structure": {"cell": {"a": 13.713, "b": 7.641, "c": 8.842, "beta": 122.23}, "sites": [["In", "4a", 0, 0.2292, 0], ["N", "4a", 0.0294, 0.4918, 0.7616], ["N", "4a", 0.2309, 0.162, 0.1845], ["N", "4a", 0.4321, 0.4388, 0.6996], ["O", "4a", 0.0424, 0.3321, 0.8116], ["O", "4a", 0.0559, 0.3864, 0.3635], ["O", "4a", 0.1615, 0.0593, 0.0649], ["O", "4a", 0.1908, 0.2958, 0.2156], ["O", "4a", 0.3361, 0.1312, 0.2678], ["O", "4a", 0.3648, 0.3312, 0.5858], ["O", "4a", 0.4074, 0.5103, 0.8023], ["O", "4a", 0.4879, 0.0118, 0.5952], ["O", "4a", 0.5246, 0.4723, 0.7075]], "relaxed_in": "r²SCAN", "starting_structure": "a calculated one from the Alexandria database"}, "values": {"host_band_gap_eV": 5.3, "stable_charges": [1, -1], "transition_levels": [{"charges": "+1/-1", "above_valence_band_eV": 2.85, "below_conduction_band_eV": 2.45}], "formation_energy_with_fermi_level_at_valence_band_top_eV": {"+1": -0.22, "0": 2.77, "-1": 5.48}, "formation_energy_with_fermi_level_in_mid_gap_eV": 2.43, "growth_for_these_energies": {"chemical_potentials_from_elements_at_0_K_eV": {"Sn": -5.61, "In": -4.63}, "in_equilibrium_with": ["solid In₂O₃ from the Materials Project", "solid SnO₂ from the Materials Project"]}, "capture_of_a_carrier": {"charge_before": -1, "captures": "hole", "zero_phonon_line_eV": 2.71, "relaxation_energy_eV": 1.41, "mean_phonon_energy_meV": 54, "huang_rhys_factor": null, "classical_barrier_to_nonradiative_capture_eV": 0.3, "emission_peak_if_radiative_eV": 1.3, "emission_width_at_300_K_eV": 0.74}}, "ground_state": {"method": "r²SCAN", "program": "our DFT code", "energy_above_hull_meV_per_atom": 0, "magnetic_order": "none"}, "notes_on_the_results": {"notes": ["Aligned by the mean electrostatic potential, HSE06's valence-band top lies 0.97 eV below r²SCAN's, and its conduction-band bottom 0.54 eV above r²SCAN's, whose gap is 3.79 eV with the supercell's settings. Unless it is said below, a deep level stays put while those edges move, so its depth changes by that edge's shift.", "The level (+1/−1) takes more than one electron at once (negative U), and there the charge 0 lies 0.14 eV higher.", "At a charge of +1, it has 8 O at 2.09 to 2.34 Å, where In had 8 O at 2.18 to 2.39 Å. At a charge of −1, it has 9 O at 2.43 to 2.91 Å and 1 N at 2.94 Å, where In had 8 O at 2.18 to 2.39 Å and 1 N at 2.73 Å, and 4 O atoms have moved 0.6 to 0.7 Å away from the defect's site.", "By these energies the crystal can't form from N₂ and O₂ at 1000 K and 1 bar (−1.03 eV for N and −1.10 eV for O), so the growth that needs the least of those gases is taken, whether or not it is the best.", "At a charge of −1 the defect can capture a hole from the valence-band top, which frees 2.71 eV. The atoms then move, by 6.4 amu^½ Å in mass-weighted distance, and give 1.41 eV to phonons, so the emission peaks at 1.30 eV. Of that relaxation, 0.35 eV is the correction for the cell's size, mostly for the ions' polarisation beyond it. The motion and its forces are only those within the cell. By the forces that set off that motion, the phonons' mean energy is 54 meV, and so the Huang–Rhys factor is 26. That makes the band 0.65 eV wide at half its height in the cold, and 0.74 eV at 300 K. The two states' parabolas cross 0.30 eV up, which is the classical barrier to capture without light. Any error in HSE06's gap passes into these energies. This capture is at the level (0/−1), 2.71 eV above the valence-band top and 2.59 eV below the conduction-band bottom. That isn't among the levels above, since the state at a charge of 0 misses being stable by 0.14 eV where it comes nearest. In that state, with one unpaired electron and 43% of the atoms' spin on one Sn, it has 8 O at 2.23 to 2.69 Å, where In had 8 O at 2.18 to 2.39 Å. Stiff modes rule the phonons' mean energy, and far softer ones the atoms' motion, so that Huang–Rhys factor can't be trusted. The hole is taken from its band's edge, though by this method it first traps itself in this crystal, by 1.37 eV, which would lower the zero-phonon line by as much. In our tests in GaN, this method's emission peaks were 0.15 to 0.9 eV too low.", "With the Fermi level less than 0.22 eV above the valence-band top its energy is below zero, so it would form until it had pushed the Fermi level back.", "Only the nearest neighbours are listed, so longer bonds may be left out. HSE06 often makes so wide a gap too narrow, by a few tenths of an eV or, in the widest, by over 2 eV, so levels may lie further from one edge or both than is given, and one just inside the true gap may be missed. The edges' error also passes into the formation energies of charged states, and of those with a shallow or localised carrier.", "The remaining notes are on the crystal's structure and ground state.", "The crystal's relaxation moved far from the starting structure."], "on_the_method": {"known_error": "Twenty donors' levels were 0.15 eV from measured ones on average, but the seven deeper than 0.1 eV were 0.4 off and the worst 1.4; formation energies were 0.5 eV off for Schottky and Frenkel pairs, nearly all in halides, and a like calculation of neutral oxygen vacancies was 0.8 eV off."}}, "run_times": {"this_property": ["Our DFT code, r²SCAN single point (26 atoms, 3×3×3 k-mesh): 17 s on 4 vCPUs (AMD EPYC).", "Our DFT code, HSE06 single point with band energies (26 atoms, 16 k-points, bands at 1 k-point): 93 s on 16 vCPUs (AMD EPYC).", "Our DFT code, r²SCAN single point with band energies (26 atoms, 60 k-points, bands at 4 k-points): 12 s on 16 vCPUs (AMD EPYC).", "Our DFT code, r²SCAN DFPT Γ-point phonons, permittivity and Born charges with their ground state (26 atoms, 3×3×3 k-mesh, further k-points of its own for the field's response): 82 s on 16 vCPUs (AMD EPYC).", "pydefect, finite-size charge corrections, 11 runs: 2 to 3 s each on 4 vCPUs, summing to 28 s.", "Its runs, timed or not, include those on the perfect crystal, and any on an element, but not those behind its hull of competing phases."]}}